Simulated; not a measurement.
{"formula": "Zr2TiNi2Pd2As4", "space_group": "Pm", "property": "electric field gradients and quadrupole couplings", "method": {"name": "r²SCAN", "program": "our DFT code", "known_error": "In our tests on 74 crystals, 83 quadrupole couplings of various elements lay typically 10% from the measured ones, and within 25% four times in five, though small ones can be far off."}, "notes": ["The gradients are for atoms at rest. Vzz is the tensor's principal value of largest size. A coupling is the size of eQVzz/h, for the isotope's tabulated quadrupole moment Q (Stone, IAEA, INDC(NDS)-0833, 2021). A site's number counts its element's sites in the structure's order."], "caution": "Some of these results are doubtful; see the notes after them.", "structure": {"cell": {"a": 6.526, "b": 3.831, "c": 7.31, "beta": 89.83}, "sites": [["Zr", "1a", 0, 0, 0], ["Zr", "1a", 0.4951, 0, 0.1532], ["Ti", "1b", 0.5554, 0.5, 0.5259], ["Ni", "1a", 0.4114, 0, 0.7734], ["Ni", "1a", 0.8906, 0, 0.3819], ["Pd", "1b", 0.1789, 0.5, 0.2739], ["Pd", "1b", 0.671, 0.5, 0.8929], ["As", "1a", 0.2759, 0, 0.4796], ["As", "1a", 0.7923, 0, 0.6855], ["As", "1b", 0.2773, 0.5, 0.9234], ["As", "1b", 0.7859, 0.5, 0.2266]], "relaxed_in": "r²SCAN", "starting_structure": "a calculated one from the Open Quantum Materials Database"}, "values": {"sites": {"Zr1": {"Vzz_1e21_V_per_m2": -3.69, "asymmetry": 0.11, "isotope": "91Zr", "quadrupole_coupling_size_MHz": 15.7, "highest_NQR_line_MHz": 4.7}, "Zr2": {"Vzz_1e21_V_per_m2": -3.56, "asymmetry": 0.11, "isotope": "91Zr", "quadrupole_coupling_size_MHz": 15.1, "highest_NQR_line_MHz": 4.53}, "Ti": {"Vzz_1e21_V_per_m2": -3.14, "asymmetry": 0.93, "isotope": "49Ti", "quadrupole_coupling_size_MHz": 18.7, "highest_NQR_line_MHz": 3.64}, "Ni1": {"Vzz_1e21_V_per_m2": -2.14, "asymmetry": 0.42, "isotope": "61Ni", "quadrupole_coupling_size_MHz": 8.36, "highest_NQR_line_MHz": 4.31}, "Ni2": {"Vzz_1e21_V_per_m2": -0.85, "asymmetry": 0.57, "isotope": "61Ni", "quadrupole_coupling_size_MHz": 3.35, "highest_NQR_line_MHz": 1.76}, "Pd1": {"Vzz_1e21_V_per_m2": null}, "Pd2": {"Vzz_1e21_V_per_m2": null}, "As1": {"Vzz_1e21_V_per_m2": -2.83, "asymmetry": 0.69, "Vzz_axis": "at 36° to its shortest bond (to Ni)", "isotope": "75As", "quadrupole_coupling_size_MHz": 21.3, "highest_NQR_line_MHz": 11.4}, "As2": {"Vzz_1e21_V_per_m2": -14.8, "asymmetry": 0.49, "Vzz_axis": "at 51° to its shortest bond (to Ni)", "isotope": "75As", "quadrupole_coupling_size_MHz": 112, "highest_NQR_line_MHz": 57.9}, "As3": {"Vzz_1e21_V_per_m2": 11.9, "asymmetry": 0.22, "Vzz_axis": "towards a neighbouring Pd", "isotope": "75As", "quadrupole_coupling_size_MHz": 89.8, "highest_NQR_line_MHz": 45.3}, "As4": {"Vzz_1e21_V_per_m2": 5.01, "asymmetry": 0.86, "Vzz_axis": "towards a neighbouring Pd", "isotope": "75As", "quadrupole_coupling_size_MHz": 37.6, "highest_NQR_line_MHz": 21.0}}}, "ground_state": {"method": "r²SCAN", "program": "our DFT code", "energy_above_hull_meV_per_atom": 44, "magnetic_order": "none"}, "notes_on_the_results": {"notes": ["In 10²¹ V/m², Vzz comes out as +1.62 (asymmetry 0.51) at Pd1 and +3.21 (asymmetry 0.03) at Pd2. That isn't given as a value, since it's what is left of large parts that cancel, on which our codes have disagreed.", "By Löwdin's projections, As2's p orbital along the axis of Vzz holds 1.37 electrons, and the two across it 1.24 each on average; As3's p orbital along the axis of Vzz holds 1.22 electrons, and the two across it 1.32 each on average; As4's p orbital along the axis of Vzz holds 1.29 electrons, and the two across it 1.32 each on average. These counts move charge from anions to cations, so they compare only between sites with like neighbours, and to about 0.03 electron. In our tests an imbalance of under 0.2 electron followed the gradient poorly.", "The gradient at Ni1 and Ni2 is less sure than the known error says. In our repeats of gradients over 0.3 × 10²¹ V/m² that passed our other checks, our DFT code's and VASP's sizes differed by over a quarter at 17 of 48 sites of Ni and 12 of 44 of Ir, against 4% of all others.", "At Zr1, Zr2, Ti, Ni1 and Ni2, a coarser mesh of k-points may change the gradient by up to a quarter, or by 0.04 × 10²¹ V/m² where it is small.", "Where the asymmetry is near 1, Vzz's sign and axis say little."]}, "run_times": {"this_property": ["Our DFT code, r²SCAN single point with electric field gradients, 2 runs (11 atoms): 36 s (480 k-points) and 54 s (1,008 k-points) on 16 vCPUs (Intel Xeon).", "Our DFT code, r²SCAN single point (11 atoms, 480 k-points): 48 s on 16 vCPUs (Intel Xeon).", "Together these used 37 vCPU-minutes."]}}